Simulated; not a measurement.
{"formula": "BaAu5", "space_group": "P6/mmm", "property": "surface energy and work function", "of": {"face": "(1 1 -2 1)", "terminations": ["BaAu4, with Au at 1.23 Å beneath it as cut", "Au, with BaAu4 at 1.23 Å beneath it as cut"]}, "method": {"name": "r²SCAN on a slab", "program": "dft", "known_error": "In our r²SCAN tests, work functions were 0.2 eV too low on average and up to 0.7 (37 faces of 16 crystals), and five elements' mean surface energies within 21% of measurement; compounds' are untested."}, "notes": ["The surface stress is rough: in our test on one face of a metal, it went from 0.8 to 1.9 N/m with the mesh and the thickness.", "The cut breaks 22.0 Au–Au (2.82 to 3.37 Å) and 22.0 Ba–Au (3.37 to 3.69 Å) bonds per nm², for the two new faces together.", "The slab's two sides differ, so its energy and stress are their means, and any pair of numbers is in the order of the terminations.", "The slab is bare and stoichiometric. A learned potential (PET-OMat) chose its cut and starting positions, from which r²SCAN relaxed it, with its middle held. A reconstruction may have been missed, and no other thickness was tried.", "The values leave out spin–orbit coupling."], "structure": {"cell": {"a": 5.829, "c": 4.538}, "sites": [["Ba", "1a", 0, 0, 0], ["Au", "2c", "1/3", "2/3", 0], ["Au", "3g", 0.5, 0, 0.5]], "relaxed_in": "r²SCAN", "starting_structure": "a measured one from the Crystallography Open Database", "slab": {"atoms": 30, "thickness_A": 12.3, "surface_cell": {"a": 7.39, "b": 7.39, "gamma": 86.2}}}, "values": {"mean_surface_energy_J_per_m2": 0.71, "work_function_eV": [3.73, 3.81], "mean_tensile_surface_stress_averaged_over_directions_N_per_m": 1.6, "outer_atoms_move_out_from_slab_middle_A": [{"Au": -0.03, "Ba": 0.14}, {"Au": -0.48}]}, "ground_state": {"method": "r²SCAN", "program": "dft", "energy_above_hull_meV_per_atom": 0, "magnetic_order": "none"}, "notes_on_the_results": {"notes": ["Another cut of this face gives 0.7 J/m²."]}, "run_times": {"this_property": ["The learned potential PET-OMat, first guess at the structure, which DFT may not use (6 atoms): 8 s on 4 vCPUs (Intel Xeon).", "The learned potential PET-OMat, screening and relaxations of candidate slabs, 4 runs (at most 112 atoms): from 40 s (1 face) to 4.1 min (12 faces) on 16 vCPUs, summing to 6.5 min.", "r²SCAN relaxation in a fixed cell, 7 runs (cell with vacuum): from 42 s (24 atoms, 49 k-points, 4 steps) to 4.4 min (60 atoms, 15 k-points, 4 steps) on 16 vCPUs (Intel Xeon), summing to 16 min.", "r²SCAN single point, 11 runs: from 14 s (24 atoms, 100 k-points, cell with vacuum) to 5.5 min (48 atoms, 60 k-points, cell with vacuum) on 16 vCPUs, summing to 17 min.", "r²SCAN single point, 3 runs (6 atoms): from 28 s (1,500 k-points) to 1.7 min (1,728 k-points) on 4 vCPUs (Intel Xeon), summing to 3.7 min.", "Together these used 11 vCPU-hours.", "These runs were for 7 cuts of its faces together."]}}